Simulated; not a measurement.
{"material": "amorphous Hf₆₂Al₂₂Si₈Zr₈ oxide", "nominal_atomic_percent": {"Al": 7.61, "Hf": 21.45, "O": 65.4, "Si": 2.77, "Zr": 2.77}, "how_its_cells_were_made": "The learned potential PET-MAD-S 1.6 cooled 6 melts of about 101 atoms (starting temperature 4000 to 4400 K) at 89 to 97 K/ps, with its pressure corrected to DFT's, to 45% of their starting temperature, and then to 300 K in a few ps. VASP, in r²SCAN+rVV10 without spin, then relaxed each glass's atoms and volume at 0 K. Springs kept the hot anions from pairing. So fast a quench leaves more disorder than a real glass has, and the composition may really crystallise or unmix.", "cell": "Number 6 of 6. One cell's values scatter about the glass's.", "atoms_in_the_cell": {"Al": 8, "Hf": 21, "O": 66, "Si": 3, "Zr": 3}, "structure": {"method": "A learned potential's quench, last relaxed in r²SCAN+rVV10 by our DFT code.", "cubic_cell_side_angstrom": 10.733, "positions_angstrom": {"Al": [[3.76, 9.59, 1.07], [0.94, 5.68, 9.53], [3.66, 4.62, 7.7], [10.12, 7.56, 1.51], [0.32, 7.11, 4.41], [7.78, 4.41, 5.73], [9.83, 7.3, 7.3], [1.74, 2.73, 10.32]], "Hf": [[4.67, 9.84, 9.09], [5.28, 2.84, 10.19], [5.1, 5.9, 4.66], [8.07, 7.3, 4.14], [9.34, 10.18, 10.66], [8.47, 4.29, 8.82], [9.67, 2.46, 1.13], [3.96, 3.7, 2.0], [2.75, 1.61, 6.57], [4.37, 6.3, 10.47], [0.71, 10.03, 5.71], [1.49, 1.2, 2.74], [2.27, 7.02, 6.77], [5.97, 1.93, 7.12], [4.21, 10.57, 4.03], [7.58, 5.17, 1.19], [0.3, 4.39, 6.71], [8.7, 10.24, 3.44], [9.98, 2.11, 4.84], [8.08, 9.73, 7.09], [10.72, 1.2, 8.32]], "O": [[4.92, 1.15, 8.9], [4.51, 4.72, 9.21], [2.97, 10.71, 2.2], [8.73, 8.26, 0.39], [6.79, 3.0, 8.86], [2.32, 0.53, 4.74], [5.58, 4.72, 0.71], [9.45, 3.94, 5.39], [8.78, 6.39, 2.27], [10.68, 0.16, 3.94], [1.71, 0.02, 7.26], [3.47, 6.55, 3.64], [9.57, 1.46, 10.02], [7.56, 0.88, 7.11], [8.93, 0.57, 1.64], [8.0, 3.4, 2.3], [7.87, 9.89, 9.28], [5.85, 0.73, 3.56], [3.86, 5.73, 6.34], [10.07, 0.77, 6.42], [0.79, 4.15, 10.35], [4.5, 8.98, 5.07], [6.08, 7.26, 0.92], [2.92, 9.74, 10.12], [0.98, 6.8, 2.71], [3.37, 2.91, 0.13], [7.86, 9.24, 5.07], [8.25, 7.74, 7.95], [9.89, 3.07, 7.92], [6.09, 7.18, 3.42], [8.82, 3.96, 0.13], [5.25, 7.72, 9.33], [0.22, 9.19, 0.96], [9.86, 8.33, 3.43], [10.13, 5.63, 8.2], [5.32, 9.87, 0.15], [0.82, 7.61, 8.04], [0.23, 6.84, 0.0], [1.74, 2.08, 8.67], [7.59, 5.02, 7.29], [1.09, 5.81, 5.49], [5.12, 4.1, 3.6], [2.72, 2.67, 3.07], [0.95, 1.7, 0.83], [1.92, 5.01, 7.87], [9.54, 6.79, 5.51], [9.99, 9.04, 6.69], [10.61, 2.57, 2.99], [4.05, 3.06, 7.12], [7.67, 5.88, 9.99], [7.46, 8.99, 2.5], [5.97, 7.17, 6.06], [1.15, 2.73, 5.9], [3.7, 8.38, 7.36], [2.56, 6.7, 9.62], [8.28, 1.35, 4.19], [1.48, 8.24, 5.26], [4.79, 9.17, 2.5], [5.97, 9.46, 7.37], [6.66, 3.05, 5.54], [2.95, 7.93, 1.22], [7.23, 5.44, 4.48], [5.51, 2.38, 1.45], [0.03, 10.03, 9.23], [3.08, 5.46, 1.37], [4.56, 0.86, 5.98]], "Si": [[5.09, 8.44, 6.45], [2.57, 6.73, 2.31], [6.06, 8.25, 2.21]], "Zr": [[7.3, 7.87, 9.74], [1.28, 8.51, 10.03], [6.58, 2.53, 3.44]]}}, "density": {"method": "The volume that VASP's r²SCAN+rVV10 gave after the learned potential's quench.", "known_error": "It was 4% from the measured density (root mean square) in 45 oxide glasses and dense films.", "g_per_cm3": 7.22}, "thermal_conductivity": {"method": "Calculated by the harmonic theory of Allen and Feldman, in r²SCAN+rVV10 without spin, by our plane-wave PAW DFT code. That relaxed the cell's atoms again at its volume, to 0.003 eV/Å, and found its force constants by perturbation theory, at 500 eV and Γ. They were interpolated to 4×4×4 wavevectors, with the long-ranged forces of the Born charges. A mode's diffusivity sums its couplings to the others by the heat flux, and we gave that sum's delta function a Gaussian's standard deviation of 1.2 meV, which is four spacings of the lower half of the modes. The modes have Bose–Einstein statistics, and the structure is frozen at every temperature. Anharmonicity, the long free paths of sound waves, any electrons' heat and a film's interfaces are left out.", "known_error": "It usually reads low, and it failed its check on films. For about 55 bulk oxide glasses at room temperature, it gave a median 0.8 of the measured value, and 0.65 to 1.1 for eight in ten. About a quarter of those were measured as diffusivities, which we multiplied by our own heat capacities. For 19 oxide and nitride films the median was 0.8 too, but that range was 0.5 to 1.6, and it predicted the changes between one laboratory's films no better than assuming none. In–Zn and In–Ga–Zn oxides read 0.45 to 0.75, and no oxide of Hf or Zr could be checked. Other temperatures are nearly unchecked, and the cold values can be much lower still, as Si₃N₄'s was at 100 K.", "at_300_k_w_per_m_k": 0.789, "along_x_y_and_z_at_300_k_w_per_m_k": [0.776, 0.784, 0.807], "by_temperature_w_per_m_k": {"100 K": 0.374, "150 K": 0.524, "200 K": 0.641, "250 K": 0.727, "300 K": 0.789, "400 K": 0.868, "500 K": 0.913, "600 K": 0.94}}, "dielectric_response": {"method": "Perturbation theory in r²SCAN+rVV10 by our DFT code, on a shifted 2×2×2 mesh, with the ions' part from the harmonic modes at Γ. One soft mode can dominate that part in a cell.", "known_error": "These weren't themselves checked against measurements. In 356 oxide cells both constants were a median 2% above those of a method in VASP, whose static constant erred by about 25% against measured oxides. That one was 1.6 to 1.8 times too high for five of nine films with much La or Zr, and only 0.4 to 0.6 of the four highest measured constants, those of Nb₂O₅, SrTa₂O₆, LaLuO₃ and a bismuth borate.", "electronic_dielectric_constant": 3.86, "static_dielectric_constant": 15.3, "mean_born_charges_e": {"Al": 3.0, "Hf": 4.86, "O": -2.29, "Si": 3.54, "Zr": 4.95}}, "run_times": ["r²SCAN+rVV10 relaxation, perturbation theory with a field and Allen–Feldman sums in our DFT code (101 atoms): 757 s on 16 vCPUs (AMD EPYC)."]}